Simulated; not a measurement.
{"formula": "UTiNb2O10", "space_group": "Fddd", "property": "lattice thermal conductivity", "of": {"temperature_K": 300}, "method": {"name": "the phonons' Boltzmann equation with three-phonon, four-phonon and isotope scattering, and wave-like tunnelling between branches, on forces from r²SCAN", "program": "The DFT code, phono3py 4.13 and FourPhonon 1.3, with our own scripts for the force constants", "known_error": "In our test of r²SCAN near 300 K on 7 crystals with such strongly damped phonons, it was typically a factor of 1.4 from the measured value, and mostly too low."}, "notes": ["The crystal is taken as perfectly ordered, and any mixing of its elements on one kind of site, as in a solid solution, would usually lower the conductivity, and greatly if their masses differ widely.", "The conductivity is a mean over directions, for the perfect lattice as it is at 0 K, whether or not that survives to this temperature.", "The force constants were fitted to the forces in 50 randomly displaced supercells, with Born charges found by perturbation theory with r²SCAN.", "The strongest bonds set the cubic forces' share, which says little of a loosely held atom.", "The carriers' medians are weighted by the heat that each mode carries, and that of the free path needn't be the product of the other two. These medians follow whichever modes still carry the heat, so more scattering can raise them.", "Branches are counted from the lowest at each wavevector.", "The phonons' mesh has 180 wavevectors, and a listed mode's share of the heat is that of all its equivalent wavevectors together. The modes nearest Γ also stand for the longer waves that the mesh misses, so their shares, and those of the lowest frequencies, depend on the mesh.", "Tunnelling between branches is in the conductivity, and is left out of the shares of the heat and of the medians.", "An element's sites are numbered in the order in which the structure lists them.", "Wavevectors q are in the reciprocal axes of the conventional cell. After ≡ comes the shortest equivalent one.", "The vibrations are calculated without spin–orbit coupling, which can shift them with such heavy atoms.", "The remaining notes are on the crystal's structure and ground state.", "Where empty 5f levels set the gap, that in r²SCAN can be far narrower than a hybrid functional's, and we haven't tested it against measurement.", "With spin–orbit coupling a gap in r²SCAN is usually too narrow, so it needn't be nearer the real one than the gap without."], "caution": "Some of these results are doubtful; see the notes after them.", "structure": {"origin_choice": 2, "cell": {"a": 7.239, "b": 12.479, "c": 16.902}, "sites": [["U", "8a", 0.125, 0.125, 0.125], ["Ti", "8b", 0.125, 0.125, 0.625], ["Nb", "16g", 0.125, 0.125, 0.4029], ["O", "16f", 0.125, 0.3289, 0.125], ["O", "16g", 0.125, 0.125, 0.0197], ["O", "16g", 0.125, 0.125, 0.5085], ["O", "32h", 0.0746, 0.2735, 0.8744]], "relaxed_in": "r²SCAN", "starting_structure": "a calculated one from the Materials Project"}, "values": {"conductivity_W_per_m_K": 2.7, "conductivity_by_axis_W_per_m_K": {"a": 3.2, "b": 2.8, "c": 2.1}, "isotopically_pure_conductivity_W_per_m_K": 2.7, "conductivity_in_100_nm_grains_W_per_m_K": 2.4, "conductivity_by_axis_within_one_100_nm_grain_W_per_m_K": {"a": 2.8, "b": 2.6, "c": 1.9}, "frequency_below_which_heat_is_carried_in_100_nm_grains_cm-1": {"50%": 75, "90%": 367}, "percent_of_heat_by_the_lowest_three_branches_in_100_nm_grains": 40, "lattice_thermal_diffusivity_mm2_per_s": 1.2, "isochoric_heat_capacity_MJ_per_m3_K": 2.31, "heat_carriers": {"median_free_path_nm": 5.6, "median_speed_km_per_s": 2.3, "median_lifetime_ps": 3.3, "percent_of_heat_capacity_that_carries_half_the_heat": 2.5}, "frequency_below_which_heat_is_carried_cm-1": {"50%": 62, "90%": 336}, "percent_of_heat_by_frequency_cm-1": {"0 to 100": 62, "100 to 200": 20, "200 to 300": 7, "300 to 400": 4, "400 to 500": 1, "500 to 600": 1, "over 600": 5}, "percent_of_heat_by_branch": {"1": 27, "2": 16, "3": 4, "4": 6, "5": 2, "6": 2, "7 to 84": 43}, "modes_that_carry_the_most_heat": [{"branch": 1, "at": "q = (1/5, 0, 0)", "equivalent_wavevectors": 2, "frequency_cm-1": 24, "speed_km_per_s": 2.6, "lifetime_ps": 41, "percent_of_heat": 3.7}, {"branch": 1, "at": "q = (1/5, 1/3, 0)", "equivalent_wavevectors": 4, "frequency_cm-1": 31, "speed_km_per_s": 2.5, "lifetime_ps": 23, "percent_of_heat": 3.0}, {"branch": 1, "at": "q = (0, 0, 1/3)", "equivalent_wavevectors": 2, "frequency_cm-1": 15, "speed_km_per_s": 2.3, "lifetime_ps": 58, "percent_of_heat": 2.6}, {"branch": 1, "at": "q = (1/5, 1/3, 1/3)", "equivalent_wavevectors": 8, "frequency_cm-1": 29, "speed_km_per_s": 2.1, "lifetime_ps": 12, "percent_of_heat": 2.0}, {"branch": 1, "at": "q = (1/5, 0, 1/3)", "equivalent_wavevectors": 4, "frequency_cm-1": 22, "speed_km_per_s": 2.3, "lifetime_ps": 16, "percent_of_heat": 1.8}, {"branch": 1, "at": "q = (0, 1/3, 0)", "equivalent_wavevectors": 2, "frequency_cm-1": 20, "speed_km_per_s": 2.3, "lifetime_ps": 24, "percent_of_heat": 1.7}, {"branch": 2, "at": "q = (0, 0, 1/3)", "equivalent_wavevectors": 2, "frequency_cm-1": 16, "speed_km_per_s": 2.4, "lifetime_ps": 36, "percent_of_heat": 1.7}, {"branch": 2, "at": "q = (1/5, 0, 1/3)", "equivalent_wavevectors": 4, "frequency_cm-1": 38, "speed_km_per_s": 3.3, "lifetime_ps": 6.7, "percent_of_heat": 1.5}], "heat_capacity_weighted_anharmonic_linewidth_percent_of_frequency": 4.3, "cubic_forces_at_classical_thermal_displacements_percent_of_harmonic": 15, "four_phonon_percent_of_heat_carrying_phonons_scattering": 11, "tunnelling_percent_of_conductivity": 33}, "ground_state": {"method": "r²SCAN", "program": "dft", "energy_above_hull_meV_per_atom": 0, "magnetic_order": "none"}, "notes_on_the_results": {"notes": ["The conductivity would be 9% higher without four-phonon scattering, and 2% higher in the relaxation-time approximation.", "Our own correction for the longest sound waves, which phono3py's mesh samples poorly, gives 8% of the conductivity.", "The grains' walls are taken to scatter every phonon. The conductivity in grains includes 0.91 W/(m K) of tunnelling, which was calculated again with the walls' scattering added to the modes' widths. The values by axis within one grain include tunnelling.", "Tunnelling isn't calculated again for the mean values without four-phonon scattering and with one isotope of each element, but is held at 0.91 W/(m K).", "By the fitted force constants, the lowest optical mode at Γ is 49 cm⁻¹, with 53% of its kinetic energy on O (23% on O4 and 22% on O3) and 36% on U; and the lowest mode of the waves that double the cell, at the zone-boundary point q = (1, 0, 0) ≡ (0, 1, 1), is 39 cm⁻¹, moving the atoms mostly along c, with 58% of its kinetic energy on U, 27% on O and 12% on Nb. Under 40 cm⁻¹ the fit can be off by tens of cm⁻¹, and can hide a weak instability. A mode can be low because its atoms are heavy, so these shares needn't show which atom is held most loosely.", "At 300 K its phonons are strongly damped. Heat then also shifts their frequencies, which is left out, and can change the value by a third or more.", "A separate calculation of its harmonic spectrum, by frozen waves, found no imaginary mode at its own wavevectors."]}, "run_times": {"this_property": ["Drawing of randomly displaced supercells: 3 s on 4 vCPUs (AMD EPYC).", "r²SCAN single point, 19 runs: from 45 s (112 atoms, 1 k-point) to 6.8 min (112 atoms, 4 k-points) on 4 vCPUs, summing to 51 min.", "r²SCAN single point, 8 runs (140 atoms): from 4 s (2 k-points) to 7 s (4 k-points) on one H100 GPU, summing to 45 s.", "r²SCAN single point, 27 runs: from 25 s (112 atoms, 2 k-points) to 2.4 min (140 atoms, 4 k-points) on 16 vCPUs, summing to 26 min.", "r²SCAN DFPT permittivity and Born charges with their ground state (28 atoms, 45 k-points, 384-point k-mesh for the field's response in a reduced basis): 13 min on 16 vCPUs (Intel Xeon).", "phono3py and FourPhonon, phonon Boltzmann transport with three-phonon scattering and randomly sampled four-phonon processes, after a fit of force constants to given forces (28 atoms, 180 three-phonon q-points): 5.0 min on 16 vCPUs (AMD EPYC).", "Together these used 15 vCPU-hours and 45 s of an H100."]}}